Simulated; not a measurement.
{"formula": "Mg3(BO3)F3", "space_group": "P6_3/m", "property": "point defect", "of": {"defect": "Cl on O's site"}, "method": {"name": "HSE06 supercell at one k-point, with the atoms held where r²SCAN left them after a search in PBEsol, and corrected for its size", "program": "VASP 6.6.1, with our DFT code for the band gap and the permittivities, and pydefect 0.10.1 for the correction"}, "notes": ["Charges from +1 to −1 were calculated, in a supercell of 120 atoms whose images lie 10.8 Å apart. There, at one mean-value k-point, away from Γ, VASP relaxed ten defect structures with PBEsol, and then, with r²SCAN, the best at each charge that the defect held. A relaxation stops, often at its first step in the second functional, once it is predicted to gain under 4 meV more in the first or 8 meV in the second, and that gain is counted. One that runs out of steps may have up to 50 meV left. The size correction (after Kumagai and Oba) uses a static permittivity of 5.3 to 5.6 by axis.", "Only the nearest neighbours are listed, so longer bonds may be left out.", "The remaining notes are on the crystal's structure and ground state.", "The gap in r²SCAN is typically 20 to 30% too narrow, by our tests."], "caution": "Some of these results are doubtful; see the notes after them.", "values": {"host_band_gap_eV": 7.59, "stable_charges": [1, -1], "transition_levels": [{"charges": "+1/-1", "above_valence_band_eV": 5.41, "below_conduction_band_eV": 2.18}]}, "structure": {"cell": {"a": 8.806, "c": 3.088}, "sites": [["Mg", "6h", 0.367, 0.0299, 0.25], ["B", "2c", "1/3", "2/3", 0.25], ["O", "6h", 0.1545, 0.6042, 0.25], ["F", "6h", 0.3, 0.2101, 0.25]], "relaxed_in": "r²SCAN", "starting_structure": "a calculated one from the Materials Project"}, "ground_state": {"method": "r²SCAN", "program": "our DFT code", "energy_above_hull_meV_per_atom": 0, "magnetic_order": "none"}, "notes_on_the_results": {"notes": ["VASP then ran HSE06 on three of the defect's structures and on the perfect cell, with the atoms held. Those are the states that were stable in r²SCAN or might become so, and the hybrid hasn't tested any other charge. The valence-band top is the perfect cell's highest level, moved by r²SCAN's step from its k-point to the true top, and the gap of 7.6 eV is HSE06's by our DFT code.", "As the Fermi level rises through the gap, the defect's charge goes from +1 to −1. (+1/−1) lies 5.41 eV above the valence-band top and 2.18 eV below the conduction-band bottom. It takes more than one electron at once (negative U), and there the charge 0 lies 0.29 eV higher.", "Counting from the valence-band top, the study from r²SCAN's energies, in the same gap, has (+1/−1) at 5.45 eV.", "At a charge of +1, it has 1 B at 1.84 Å and 3 Mg at 2.36 to 2.39 Å, where O had 1 B at 1.38 Å and 3 Mg at 2.10 Å. At a charge of −1, it has 1 B at 2.10 Å and 3 Mg at 2.29 to 2.37 Å, where O had 1 B at 1.38 Å and 3 Mg at 2.10 Å, and one B atom has moved 0.9 Å away from the defect's site.", "HSE06 often makes so wide a gap too narrow, by a few tenths of an eV or, in the widest, by over 2 eV, so levels may lie further from one edge or both than is given, and one just inside the true gap may be missed."], "on_the_method": {"known_error": "Twenty donors' levels were 0.13 eV from measured ones on average, but the eight deeper than 0.1 eV were 0.3 off and the worst 1.2."}}, "run_times": {"this_property": ["Our DFT code, r²SCAN single point (20 atoms, 72 k-points): 12 s on 4 vCPUs (Intel Xeon).", "Our DFT code, HSE06 single point with band energies (20 atoms, 54 k-points, bands at 1 k-point): 32 s on 16 vCPUs (AMD EPYC).", "Our DFT code, r²SCAN single point with band energies (20 atoms, 160 k-points, bands at 4 k-points): 13 s on 4 vCPUs (Intel Xeon).", "Our DFT code, r²SCAN DFPT Γ-point phonons, permittivity and Born charges with their ground state (20 atoms, 72 k-points, further k-points of its own for the field's response): 29 s on 16 vCPUs (AMD EPYC).", "pydefect, finite-size charge corrections, 11 runs: 2 to 3 s each on 4 vCPUs (AMD EPYC), summing to 32 s.", "Its runs, timed or not, include those on the perfect crystal, and the semilocal search for the defect's structures."]}}